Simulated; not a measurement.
{"formula": "RaRu2Xe5F22", "space_group": "Fmmm", "property": "electric field gradients and quadrupole couplings", "method": {"name": "r²SCAN", "program": "dft", "known_error": "In our tests on 74 crystals, none a known magnet or with a U, 83 quadrupole couplings lay typically 10% from the measured ones, but small ones can be far off, and in four salts with nearly degenerate d orbitals Fe's Mössbauer splittings were mostly 1.6 to 3 times too large."}, "notes": ["The gradients are for atoms at rest. Vzz is the tensor's principal value of largest size. A coupling is the size of eQVzz/h, for the isotope's tabulated quadrupole moment Q (Stone, IAEA, INDC(NDS)-0833, 2021). A site's number counts its element's sites in the structure's order.", "Spin–orbit coupling is left out, which can move the gradients at and beside Xe. In our tests it moved some heavy elements' by next to nothing, and Bi's in Bi₂Se₃ by over half.", "We haven't compared a gradient at Ra with measurement, so the known error doesn't cover it.", "The gradients are those of the magnetic state, whose order, uneven filling of the orbitals or slight distortion can give a site a gradient or an asymmetry that the structure's symmetry forbids. Where it makes a site's atoms differ, the largest is given. An NQR line leaves out the hyperfine field of that order, which would split it.", "The remaining notes are on the crystal's structure and ground state.", "Nearly all the compounds of Ra from which the hull is built are copies of like elements' compounds, so a missing competing phase is likelier than usual.", "The magnetic orders were compared without spin–orbit coupling, which is strong on Ru, and can change which is lowest.", "r²SCAN can choose the wrong magnetic order, or give one to a crystal that really has none."], "caution": "The crystal's structure or ground state is in some doubt; see the notes after the results.", "values": {"sites": {"Ra": {"Vzz_1e21_V_per_m2": 10.1, "asymmetry": 0.71}, "Ru": {"Vzz_1e21_V_per_m2": 2.77, "asymmetry": 0.03, "Vzz_axis": "towards a neighbouring F", "isotope": "101Ru", "quadrupole_coupling_size_MHz": 30.9, "highest_NQR_line_MHz": 9.25}, "Xe1": {"Vzz_1e21_V_per_m2": 238, "asymmetry": 0.01, "isotope": "131Xe", "quadrupole_coupling_size_MHz": 655, "highest_NQR_line_MHz": 327}, "Xe2": {"Vzz_1e21_V_per_m2": 248, "asymmetry": 0.01, "isotope": "131Xe", "quadrupole_coupling_size_MHz": 683, "highest_NQR_line_MHz": 341}, "Xe3": {"Vzz_1e21_V_per_m2": 250, "asymmetry": 0.02, "isotope": "131Xe", "quadrupole_coupling_size_MHz": 689, "highest_NQR_line_MHz": 344}, "F1": {"Vzz_1e21_V_per_m2": 23.6, "asymmetry": 0.01}, "F2": {"Vzz_1e21_V_per_m2": 24.2, "asymmetry": 0.02}, "F3": {"Vzz_1e21_V_per_m2": 23.8, "asymmetry": 0.05}, "F4": {"Vzz_1e21_V_per_m2": 14.5, "asymmetry": 0.01}, "F5": {"Vzz_1e21_V_per_m2": 13.7, "asymmetry": 0.03}}}, "structure": {"cell": {"a": 12.307, "b": 13.808, "c": 13.801}, "sites": [["Ra", "4a", 0, 0, 0], ["Ru", "8e", 0.25, 0.25, 0], ["Xe", "4b", 0, 0, 0.5], ["Xe", "8c", 0, 0.25, 0.25], ["Xe", "8d", 0.25, 0, 0.25], ["F", "8i", 0, 0, 0.3546], ["F", "16m", 0, 0.122, 0.1797], ["F", "16n", 0.1881, 0, 0.1152], ["F", "16o", 0.1242, 0.1734, 0], ["F", "32p", 0.1876, 0.1726, 0.4043]], "relaxed_in": "r²SCAN", "starting_structure": "a guess, made by putting other elements into another crystal's structure, with its cell estimated from like compounds, by learned potentials and a fit to DFT's volumes"}, "ground_state": {"method": "r²SCAN", "program": "dft", "energy_above_hull_meV_per_atom": 0, "magnetic_order": "ferromagnetic", "kind_of_order_is_decided_in_this_method": false}, "notes_on_the_results": {"notes": ["Among the atoms of Ru, Vzz lies along 2 different directions.", "By Löwdin's projections, Ru's d orbitals hold 5.56 electrons, and dxy + dx²−y² − (dxz + dyz)/2 − dz² is +0.01, with z along the axis of Vzz. These counts move charge from anions to cations, so they compare only between sites with like neighbours, and to about 0.03 electron. A positive imbalance makes Vzz more positive, but uneven p orbitals, which aren't counted, often outweigh it.", "The remaining notes are on the crystal's structure and ground state.", "The magnetic order is undecided, since the lowest states are too close to rank with confidence.", "The gap depends on the order: in r²SCAN and on the same k-points, another state, with opposed spins and no net moment, has a gap that is 0.05 eV wider.", "Without a U, the gap in r²SCAN of a compound with moments on an open d shell can be several times too narrow."]}, "run_times": {"this_property": ["r²SCAN single point with electric field gradients (30 atoms, 4×4×4 k-mesh, spin-polarised): 45 s on 16 vCPUs (Intel Xeon).", "r²SCAN single point (30 atoms, 4×4×4 k-mesh, spin-polarised): 55 s on 16 vCPUs (Intel Xeon).", "Together these used 27 vCPU-minutes."]}}